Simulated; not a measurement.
{"formula": "Gd4Al4O11", "space_group": "Pm", "property": "dielectric response", "method": {"name": "r²SCAN finite displacements for the vibrations and the Born charges, by forces and Berry phases, and PBEsol perturbation theory for the electronic permittivity, at 0 K, in its magnetic order", "program": "dft", "known_error": "In our tests on magnetic insulators, nearly all with a U, PBEsol's electronic permittivity on its own structures was typically 17% above the measured one (17 crystals, whose mean errors ran from 5 to 40%), and in CrN, where it stood in as it does here, both permittivities were about 35% above those of one measured film."}, "notes": ["The indices and the reflectance, at normal incidence, hold well below the gap and above the vibrations, and the polarisability is by Clausius and Mossotti's relation. A single permittivity is a mean over directions, and the single index and the reflectance follow from the mean electronic permittivity. The principal indices are listed lowest first, and the birefringence is their spread.", "Tensors have x along a and y in the plane of a and b, and a Born tensor is that of the atom at its site's listed position, with a row for each direction of the field. An element's sites are numbered in the structure's order.", "The listed frequencies are harmonic, at Γ and transverse, with each degenerate set given once. Stability away from Γ wasn't calculated.", "The static permittivity is for a cell that keeps its shape, so it leaves out any part from a piezoelectric strain.", "The remaining notes are on the crystal's structure and ground state.", "The gap in r²SCAN is typically 20 to 30% too narrow, by our tests.", "r²SCAN can choose the wrong magnetic order, or give one to a crystal that really has none."], "caution": "Some of these results are doubtful; see the notes after them.", "structure": {"cell": {"a": 5.243, "b": 7.415, "c": 5.298, "beta": 90.17}, "sites": [["Gd", "1a", 0, 0, 0], ["Gd", "1a", 0.4848, 0, 0.5013], ["Gd", "1b", 0.4994, 0.5, 0.5746], ["Gd", "1b", 0.9855, 0.5, 0.0781], ["Al", "2c", 0.4931, 0.2511, 0.0383], ["Al", "2c", 0.9919, 0.2515, 0.5392], ["O", "1a", 0.5633, 0, 0.0547], ["O", "1a", 0.9211, 0, 0.5516], ["O", "1b", 0.422, 0.5, 0.0233], ["O", "2c", 0.2094, 0.2144, 0.2553], ["O", "2c", 0.2766, 0.2126, 0.7536], ["O", "2c", 0.7098, 0.2891, 0.3228], ["O", "2c", 0.7767, 0.2862, 0.823]], "relaxed_in": "r²SCAN", "starting_structure": "a calculated one from the Open Quantum Materials Database"}, "values": {"static_permittivity": 24.6, "electronic_permittivity": 7.27, "ionic_permittivity": 17.3, "refractive_index": 2.7, "principal_refractive_indices": [2.636, 2.709, 2.741], "birefringence": 0.104, "reflectance_below_the_gap": 0.211, "electronic_polarisability_Å3_per_formula_unit": 33.3, "static_permittivity_tensor": [[25.2, 0, 0.6], [0, 24.4, 0], [0.6, 0, 24.2]], "electronic_permittivity_tensor": [[7.47, 0, 0.07], [0, 6.95, 0], [0.07, 0, 7.38]], "born_charges_e": [{"site": "Gd1", "mean": 4.29, "tensor": [[4.08, 0, 0.2], [0, 4.47, 0], [0.03, 0, 4.33]]}, {"site": "Gd2", "mean": 4.25, "tensor": [[4.46, 0, -0.33], [0, 4.46, 0], [0, 0, 3.82]]}, {"site": "Gd3", "mean": 3.84, "tensor": [[4.7, 0, -0.3], [0, 3.29, 0], [-0.01, 0, 3.53]]}, {"site": "Gd4", "mean": 3.91, "tensor": [[3.71, 0, 0.15], [0, 3.21, 0], [0.17, 0, 4.79]]}, {"site": "Al1", "mean": 3.12, "tensor": [[3.21, -0.11, 0.07], [0.14, 2.92, 0.03], [0.12, -0.08, 3.24]]}, {"site": "Al2", "mean": 2.64, "tensor": [[2.42, 0.28, -0.05], [-0.03, 3.27, -0.08], [-0.23, -0.16, 2.24]]}, {"site": "O1", "mean": -2.57, "tensor": [[-2.6, 0, 0.24], [0, -2.71, 0], [0.2, 0, -2.41]]}, {"site": "O2", "mean": -2.39, "tensor": [[-2.43, 0, -0.25], [0, -2.54, 0], [-0.12, 0, -2.21]]}, {"site": "O3", "mean": -2.38, "tensor": [[-2.49, 0, 0.25], [0, -2.15, 0], [0.14, 0, -2.51]]}, {"site": "O4", "mean": -2.56, "tensor": [[-2.4, 0.24, 0.09], [0.2, -2.75, -0.39], [0.12, -0.4, -2.54]]}, {"site": "O5", "mean": -2.53, "tensor": [[-2.45, 0.11, -0.09], [0.16, -2.68, 0.13], [-0.19, 0.38, -2.48]]}, {"site": "O6", "mean": -2.56, "tensor": [[-2.87, -0.46, -0.22], [-0.4, -2.4, -0.25], [-0.29, -0.16, -2.41]]}, {"site": "O7", "mean": -2.58, "tensor": [[-2.62, -0.09, 0.21], [-0.1, -2.39, 0.16], [0.26, 0.17, -2.73]]}], "infrared_active_frequencies_cm-1": [88, 95, 97, 119, 124, 140, 142, 143, 168, 196, 198, 199, 204, 220, 222, 236, 248, 293, 306, 314, 330, 345, 358, 370, 371, 385, 402, 406, 418, 426, 427, 432, 446, 452, 471, 473, 477, 487, 492, 492, 502, 512, 534, 541, 565, 623, 630, 636, 638, 648, 656, 658, 708, 739], "permittivity_that_each_adds": [0.09, 0.0, 0.37, 0.23, 0.36, 0.09, 0.02, 0.01, 0.06, 3.51, 3.37, 0.9, 2.28, 0.29, 0.01, 0.1, 0.01, 0.97, 0.0, 0.04, 0.01, 0.0, 0.02, 0.11, 0.02, 0.0, 0.0, 1.13, 0.32, 0.76, 0.0, 0.17, 0.73, 0.28, 0.28, 0.0, 0.11, 0.05, 0.01, 0.21, 0.04, 0.0, 0.05, 0.0, 0.0, 0.0, 0.09, 0.01, 0.06, 0.02, 0.05, 0.1, 0.0, 0.01], "other_optical_frequencies_cm-1": [], "highest_polar_longitudinal_frequency_cm-1": 742}, "ground_state": {"method": "r²SCAN", "program": "dft", "energy_above_hull_meV_per_atom": 75, "magnetic_order": "ferrimagnetic"}, "notes_on_the_results": {"notes": ["Perturbation theory here doesn't take r²SCAN with spin, so the electronic permittivity is PBEsol's, on the same structure. HSE06 gave no electronic permittivity. The response to a field didn't converge with the k-points of our usual mesh, and no finer one was run. So PBEsol stood in for HSE06. In our tests PBEsol+U's value was 8 to 34% above HSE06's in seven magnets, and 81% in one with a narrow gap, so it doesn't compare well with another crystal's in HSE06.", "Of the 17.3 that the ions add to the mean permittivity, 3.51 comes from the vibration at 196 cm⁻¹ (kinetic energy 49% O, 33% Gd and 18% Al), 3.37 from that at 198 cm⁻¹ (53% O, 30% Gd and 17% Al) and 2.28 from that at 204 cm⁻¹ (53% O, 29% Gd and 18% Al). The lowest vibration that adds 0.1 or more is at 97 cm⁻¹ (96% Gd), and adds 0.37. The polar vibrations' mean frequency, weighted by what each adds and taken over inverse squares, is 212 cm⁻¹.", "The lowest optical vibration's kinetic energy is 93% Gd, and the highest one's 100% O.", "With so narrow a gap the electronic permittivity can be far off.", "For comparison, the crystal was relaxed again and calculated wholly in PBEsol. Its volume there is 0.6% smaller. Its gap on the k-mesh is then 0.36 eV. That gives a mean electronic permittivity of 7.18 and a static one of 24.9, with the lowest vibration at 88 cm⁻¹. That relaxation, and any run in PBEsol with phonons or Berry phases, count in this record's times, but not in its values.", "A separate calculation in HSE06, on the structure that is given, and free to go on to a finer k-mesh, gave a mean electronic permittivity of 4.83. HSE06 was usually the nearer to measurement in our tests on magnets, so this record's electronic permittivity and indices may be too high by more than its known error says. But with so narrow a gap HSE06's can be far off too.", "The remaining notes are on the crystal's structure and ground state.", "Its opposed Gd moments are equal, as in an antiferromagnet, and it counts as ferrimagnetic only because no symmetry relates their sites."]}, "run_times": {"this_property": ["r²SCAN finite-difference Γ-point phonons with their ground state (19 atoms, 108 k-points, spin-polarised): 23 min on 16 vCPUs (AMD EPYC).", "r²SCAN single point with Berry-phase polarisation, 65 runs (19 atoms, 245 k-points, spin-polarised): 1.8 to 8.1 min each on 16 vCPUs, summing to 3.3 h.", "HSE06 single point (19 atoms, 36 k-points, spin-polarised): 59 s on 16 vCPUs (AMD EPYC).", "HSE06 DFPT permittivity and Born charges with their ground state (19 atoms, 36 k-points, spin-polarised): 30 min on 32 vCPUs (AMD EPYC).", "PBEsol single point (19 atoms, 54 k-points, spin-polarised): 28 s on 4 vCPUs (AMD EPYC).", "PBEsol single point, 3 runs (19 atoms, spin-polarised): from 21 s (192 k-points) to 25 s (200 k-points) on 16 vCPUs (AMD EPYC), summing to 70 s.", "PBEsol single point with band energies, 4 runs (19 atoms, 200 k-points, spin-polarised): from 25 s (bands at 31 k-points) to 64 s (bands at 189 k-points) on 16 vCPUs (AMD EPYC), summing to 3.0 min.", "PBEsol DFPT permittivity and Born charges with their ground state (19 atoms, 200 k-points, 1,960-point k-mesh for the field's response in a reduced basis, spin-polarised): 10 min on 32 vCPUs (AMD EPYC).", "PBEsol relaxation (19 atoms, 96 k-points, spin-polarised, 5 steps): 20 s on 16 vCPUs (AMD EPYC).", "PBEsol DFPT Γ-point phonons, permittivity and Born charges with their ground state (19 atoms, 200 k-points, 1,440-point k-mesh for the field's response in a reduced basis, spin-polarised): 38 min on 32 vCPUs (AMD EPYC).", "Together these used 102 vCPU-hours."]}}